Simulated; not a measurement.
{"formula": "ZnMo2O7", "space_group": "P2_1", "property": "point defect", "of": {"defect": "Li on Zn's site"}, "method": {"name": "r²SCAN supercell at one k-point, searched from several starting structures in PBEsol, corrected for its size, and set against HSE06's band edges", "program": "VASP 6.6.1, with our DFT code for the band edges and the permittivity, and pydefect 0.10.1 for the correction", "known_error": "Twenty-four acceptors' levels were 0.26 eV from measured ones on average, and mostly too deep; formation energies were 0.5 eV off for Schottky and Frenkel pairs, nearly all in halides, and a like calculation of neutral oxygen vacancies was 0.8 eV off."}, "notes": ["Charges from +1 to −1 were calculated, in a supercell of 60 atoms whose images lie 9.8 Å apart. There, at one mean-value k-point, away from Γ, VASP relaxed nine defect structures with PBEsol, and then, with r²SCAN, the best at each charge that the defect held. A relaxation stops, often at its first step in the second functional, once it is predicted to gain under 4 meV more in the first or 8 meV in the second, and that gain is counted. One that runs out of steps may have up to 50 meV left. The size correction (after Kumagai and Oba) uses a static permittivity of 6.3 to 8.3 by axis.", "The remaining notes are on the crystal's structure and ground state.", "In a wide-gap oxide of Ti, V, Nb, Ta, Mo or W, the gap in r²SCAN is typically 0 to 15% below the measured edge of absorption, by our tests."], "caution": "Some of these results are doubtful; see the notes after them.", "structure": {"cell": {"a": 5.303, "b": 8.843, "c": 7.757, "beta": 84.76}, "sites": [["Zn", "2a", 0.148, 0, 0.3988], ["Mo", "2a", 0.3249, 0.4749, 0.8893], ["Mo", "2a", 0.3853, 0.6155, 0.3385], ["O", "2a", 0.0248, 0.5058, 0.8195], ["O", "2a", 0.1965, 0.4894, 0.4658], ["O", "2a", 0.2543, 0.7882, 0.409], ["O", "2a", 0.3099, 0.0889, 0.5983], ["O", "2a", 0.4023, 0.2853, 0.8654], ["O", "2a", 0.3266, 0.5333, 0.1191], ["O", "2a", 0.4558, 0.0772, 0.244]], "relaxed_in": "r²SCAN", "starting_structure": "a calculated one from the Alexandria database"}, "values": {"host_band_gap_eV": 4.85, "stable_charges": [1, 0, -1], "transition_levels": [{"charges": "+1/0", "above_valence_band_eV": 1.11, "below_conduction_band_eV": 3.74}, {"charges": "0/-1", "above_valence_band_eV": 1.26, "below_conduction_band_eV": 3.59}], "formation_energy_with_fermi_level_at_valence_band_top_eV": {"+1": 0.84, "0": 1.96, "-1": 3.22}, "formation_energy_with_fermi_level_in_mid_gap_eV": 0.8, "growth_for_these_energies": {"favours_the_defect": "most", "chemical_potentials_from_elements_at_0_K_eV": {"Li": -3.49, "Zn": -2.52}, "in_equilibrium_with": ["the phases into which the crystal would decompose, in its place", "O₂ gas at 1000 K and 1 bar", "solid MoO₃ from the Materials Project", "solid ZnMoO₄ from the Materials Project", "solid Li₂Zn₂Mo₃O₁₂ from the Materials Project"]}, "unpaired_electrons": {"+1": 0, "0": 1, "-1": 0}, "capture_of_a_carrier": {"charge_before": 0, "captures": "electron", "zero_phonon_line_eV": 3.59, "relaxation_energy_eV": 1.64, "mean_phonon_energy_meV": 67, "huang_rhys_factor": 24.4, "classical_barrier_to_nonradiative_capture_eV": 0.58, "emission_peak_if_radiative_eV": 1.95, "emission_width_at_300_K_eV": 0.84}}, "ground_state": {"method": "r²SCAN", "program": "our DFT code", "energy_above_hull_meV_per_atom": 52, "magnetic_order": "none"}, "notes_on_the_results": {"notes": ["Aligned by the mean electrostatic potential, HSE06's valence-band top lies 0.84 eV below r²SCAN's, and its conduction-band bottom 0.35 eV above r²SCAN's, whose gap is 3.66 eV with the supercell's settings. Unless it is said below, a deep level stays put while those edges move, so its depth changes by that edge's shift.", "At a charge of −1, it has 5 O at 1.97 to 2.09 Å, where Zn had 5 O at 1.96 to 2.05 Å. At a charge of 0, with one unpaired electron and 58% of the atoms' spin on one O, it has 5 O at 2.01 to 2.39 Å, where Zn had 5 O at 1.96 to 2.05 Å. At a charge of +1, it has 4 O at 1.97 to 2.31 Å, where Zn had 5 O at 1.96 to 2.05 Å (of which 1 O is now 2.59 Å away), and lies 0.4 Å off the site, and two O have formed a bond of 1.50 Å.", "These energies put the crystal 52 meV per atom above its competing phases of other formulas, so it is taken as level with them, which narrows the chemical potentials' range or fixes them.", "At a charge of 0 the defect can capture an electron from the conduction-band bottom, which frees 3.59 eV. The atoms then move, by 5.0 amu^½ Å in mass-weighted distance, and give 1.64 eV to phonons, so the emission peaks at 1.95 eV. Of that relaxation, 0.35 eV is the correction for the cell's size, mostly for the ions' polarisation beyond it. The motion and its forces are only those within the cell. By the forces that set off that motion, the phonons' mean energy is 67 meV, and so the Huang–Rhys factor is 24. That makes the band 0.78 eV wide at half its height in the cold, and 0.84 eV at 300 K. The two states' parabolas cross 0.58 eV up, which is the classical barrier to capture without light. Any error in HSE06's gap passes into these energies. Stiff modes rule the phonons' mean energy, so the Huang–Rhys factor is a lower bound. The electron is taken from its band's edge, though by this method it first traps itself in this crystal, by 0.72 eV, which would lower the zero-phonon line by as much. In our tests in GaN, this method's emission peaks were 0.15 to 0.9 eV too low.", "O₂ is taken as no richer than at 1000 K and 1 bar, and all else is at 0 K. With the Fermi level less than 1.63 eV below the conduction-band bottom its energy is below zero, so it would form until it had pushed the Fermi level back. No growth is in equilibrium with so unstable a crystal. Its own atoms' chemical potentials are on average 0.05 eV higher than those that are used, and one element's may be many times that, which would shift the formation energies, but not the levels.", "The charge 0 is stable by only 0.08 eV, which is within this method's error, so it may not be stable at all. This Li has no valence electron left to give once the defect's charge is −1, so at +1 the further holes are on the host's atoms. Only the nearest neighbours are listed, so longer bonds may be left out. In such a compound of Mo, HSE06's gap may be too wide as well as too narrow, and the levels' depths err with it. The edges' error also passes into the formation energies of charged states, and of those with a shallow or localised carrier.", "The remaining notes are on the crystal's structure and ground state.", "The crystal's relaxation moved far from the starting structure."]}, "run_times": {"this_property": ["Our DFT code, r²SCAN single point (20 atoms, 36 k-points): 18 s on 4 vCPUs (AMD EPYC).", "Our DFT code, HSE06 single point with band energies (20 atoms, 20 k-points, bands at 4 k-points): 2.8 min on 16 vCPUs (Intel Xeon).", "Our DFT code, r²SCAN single point with band energies (20 atoms, 60 k-points, bands at 4 k-points): 26 s on 4 vCPUs (AMD EPYC).", "Our DFT code, r²SCAN DFPT Γ-point phonons, permittivity and Born charges with their ground state (20 atoms, 36 k-points, further k-points of its own for the field's response): 78 s on 16 vCPUs (AMD EPYC).", "pydefect, finite-size charge corrections, 10 runs: 1 to 3 s each on 4 vCPUs (AMD EPYC), summing to 20 s.", "Its runs, timed or not, include those on the perfect crystal, and any on an element, but not those behind its hull of competing phases."]}}